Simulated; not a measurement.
{"formula": "BaIrF6", "space_group": "R-3m", "property": "phonon spectrum", "method": {"name": "harmonic phonons by finite displacements in r²SCAN", "program": "Our DFT code for the forces and phonopy 4.13 for the interpolation, with our own scripts for the force constants and sums", "known_error": "In our tests of r²SCAN, 11 of 136 crystals with a measured structure had an imaginary mode, and in 7 crystals whose lowest mode was at 20i to 73i cm⁻¹, VASP's lay within 9 cm⁻¹ of it."}, "notes": ["The force constants are from frozen waves at 6 distinct wavevectors, on a superlattice that is at least 9 Å across.", "Its magnetic state has less symmetry than its space group, as has any distortion that comes with it, which can split modes, and where it makes two kinds of one named point, the softer is listed.", "The LO–TO splitting is from Born charges and ε∞ found by perturbation theory in our DFT code with PBEsol+U, on the crystal as relaxed in PBEsol+U, with a U of 2.5 eV on Ir, so the longitudinal modes and the highest frequency are less sure than the rest.", "The zone's boundary is listed only where a wave doubles the cell.", "The dispersion's lines are in the reciprocal axes of the conventional cell, and run from Γ up to the wave that doubles the primitive cell. A point with * is interpolated, which is least sure for the lowest branches, and can make a real mode imaginary. At ζ = 0 the longitudinal modes have their shift for that direction. On a superlattice under 10 Å across, a low mode with * can be off by half or more, as one was in our test of HfVGe. The moments make some equivalent directions unlike. Each line is only one of those, and its indices don't say which.", "A negative frequency is an imaginary one.", "Wavevectors q are in the reciprocal axes of the conventional cell. After ≡ comes the shortest equivalent one.", "The values leave out spin–orbit coupling.", "The remaining notes are on the crystal's structure and ground state.", "The magnetic orders were compared without spin–orbit coupling, which is strong on Ir, and can change which is lowest.", "r²SCAN can choose the wrong magnetic order, or give one to a crystal that really has none."], "caution": "Some of these results are doubtful; see the notes after them.", "structure": {"cell": {"a": 7.487, "c": 7.287}, "sites": [["Ba", "3a", 0, 0, 0], ["Ir", "3b", 0, 0, 0.5], ["F", "18h", 0.1174, 0.8826, 0.666]], "relaxed_in": "r²SCAN", "starting_structure": "a calculated one from the Alexandria database"}, "values": {"has_imaginary_modes": true, "most_imaginary_frequency_cm-1": -47, "most_imaginary_at": "Γ", "highest_frequency_cm-1": 633, "optical_frequencies_at_gamma_cm-1": [-47, 88, 94, 111, 128, 144, 209, 211, 221, 232, 238, 239, 246, 274, 294, 517, 532, 538, 556, 558, 623], "frequencies_at_zone_boundary_cm-1": {"q = (0, 1/2, 1) ≡ (1/2, 1/2, 0)": [44, 58, 72, 82, 86, 102, 112, 115, 136, 182, 190, 228, 229, 243, 245, 249, 288, 300, 510, 517, 547, 583, 601, 607], "q = (0, 1/2, 1)": [47, 63, 73, 83, 95, 108, 116, 119, 127, 190, 191, 217, 231, 242, 250, 258, 276, 306, 516, 539, 552, 564, 595, 609], "q = (1/2, 0, 1/2)": [54, 56, 76, 79, 83, 97, 106, 122, 132, 186, 203, 227, 237, 238, 245, 262, 271, 313, 519, 524, 524, 575, 609, 633], "q = (0, 0, 3/2) ≡ (0, 1, 1/2)": [67, 80, 82, 88, 92, 93, 101, 106, 155, 168, 187, 190, 229, 232, 249, 268, 276, 328, 522, 541, 550, 555, 571, 610]}, "dispersion_cm-1": {"(ζ, 0, 0)": {"ζ = 0": [-47, 0, 0, 0, 92, 111, 128, 131, 144, 209, 211, 226, 235, 239, 239, 247, 274, 294, 521, 532, 538, 556, 615, 623], "ζ = 3/8*": [37, 42, 62, 63, 87, 104, 115, 117, 133, 196, 203, 220, 229, 242, 250, 254, 280, 300, 513, 532, 534, 571, 608, 620], "ζ = 3/4*": [57, 64, 73, 80, 93, 100, 108, 117, 119, 188, 195, 206, 237, 240, 253, 263, 278, 308, 513, 524, 543, 587, 594, 607], "ζ = 9/8*": [54, 61, 69, 84, 102, 103, 110, 112, 118, 192, 199, 202, 236, 240, 254, 265, 273, 311, 517, 526, 547, 580, 593, 607], "ζ = 3/2": [47, 63, 73, 83, 95, 108, 116, 119, 127, 190, 191, 217, 231, 242, 250, 258, 276, 306, 516, 539, 552, 564, 595, 609]}, "(ζ, ζ, 0)": {"ζ = 0": [-47, 0, 0, 0, 94, 111, 128, 131, 144, 209, 211, 229, 232, 238, 239, 247, 274, 294, 517, 532, 538, 556, 619, 623], "ζ = 1/6*": [24, 32, 39, 51, 90, 110, 117, 118, 141, 196, 212, 223, 233, 238, 240, 254, 280, 297, 514, 528, 533, 567, 614, 623], "ζ = 1/4*": [35, 44, 71, 71, 86, 104, 105, 116, 139, 187, 208, 219, 236, 238, 241, 255, 284, 299, 511, 524, 536, 574, 611, 619], "ζ = 1/3*": [41, 52, 82, 83, 90, 94, 101, 116, 138, 182, 199, 223, 235, 240, 242, 254, 287, 300, 509, 521, 540, 579, 608, 612], "ζ = 1/2": [44, 58, 72, 82, 86, 102, 112, 115, 136, 182, 190, 228, 229, 243, 245, 249, 288, 300, 510, 517, 547, 583, 601, 607]}, "(0, 0, ζ)": {"ζ = 0": [-47, 0, 0, 0, 88, 94, 128, 144, 153, 209, 211, 221, 235, 239, 239, 246, 274, 303, 528, 532, 538, 558, 610, 623], "ζ = 3/8*": [9, 26, 28, 62, 88, 95, 126, 130, 143, 206, 210, 225, 236, 238, 243, 245, 273, 304, 517, 525, 548, 578, 607, 623], "ζ = 3/4*": [41, 49, 79, 86, 89, 96, 108, 112, 127, 199, 203, 217, 239, 242, 250, 258, 273, 305, 515, 517, 553, 589, 604, 609], "ζ = 9/8*": [58, 62, 70, 90, 98, 100, 108, 113, 123, 190, 193, 194, 235, 237, 253, 268, 274, 317, 519, 527, 545, 577, 584, 607], "ζ = 3/2": [67, 80, 82, 88, 92, 93, 101, 106, 155, 168, 187, 190, 229, 232, 249, 268, 276, 328, 522, 541, 550, 555, 571, 610]}}, "density_of_states": {"bin_width_cm-1": 40, "percent_of_modes": [1, 13, 18, 6, 6, 13, 13, 5, 0, 0, 0, 0, 4, 8, 6, 7], "percent_imaginary": 0.1}, "mean_frequency_cm-1": null, "zero_point_energy_meV_per_atom": null, "vibrational_entropy_J_per_K_mol_atoms": null, "isochoric_heat_capacity_J_per_K_mol_atoms": null}, "ground_state": {"method": "r²SCAN", "program": "our DFT code", "energy_above_hull_meV_per_atom": 0, "magnetic_order": "ferromagnetic", "kind_of_order_is_decided_in_this_method": false}, "notes_on_the_results": {"notes": ["There are imaginary modes at 1 of the 6 wavevectors that were calculated. The lowest calculated mode is 47i cm⁻¹ at Γ. It has 100% of its kinetic energy on F, and moves the atoms mostly perpendicular to c. F moves furthest. So the crystal would distort at 0 K, unless zero-point motion prevents it. Heat can make such a structure stable, which harmonic phonons can't show.", "The optical frequencies at Γ are without the shift of the longitudinal modes, which takes none above the highest.", "The sums over the modes don't count as values, since they need every mode to be real. With every imaginary mode, which is 0.1% of all, taken as a real one of the same size, the sums over the zone give a mean frequency of 264 cm⁻¹, a zero-point energy of 49.2 meV per atom, and at 298 K an entropy of 28.1 and a heat capacity of 21.0 J/(K·mol of atoms). The lowest gap in the spectrum runs from 155 to 167 cm⁻¹.", "The forces are those of its calculated ferromagnetic order at 0 K.", "The remaining notes are on the crystal's structure and ground state.", "The magnetic order is undecided, since the lowest states are too close to rank with confidence.", "A distortion to a lower symmetry strains the crystal by up to 2.7% and shifts atoms by up to 0.01 Å, which is averaged out in the structure that is given.", "Without a U, the gap in r²SCAN of a compound with moments on an open d shell can be several times too narrow."]}, "run_times": {"this_property": ["Our DFT code, r²SCAN single point, 69 runs (spin-polarised): from 14 s (8 atoms, 480 k-points) to 74 s (16 atoms, 240 k-points) on 16 vCPUs (AMD EPYC), summing to 54 min.", "Our DFT code, PBEsol+U single point, 5 runs (8 atoms, spin-polarised): from 7 s (48 k-points, light settings) to 26 s (384 k-points) on 4 vCPUs (AMD EPYC), summing to 63 s.", "Our DFT code, PBEsol+U search for the lowest filling of the orbitals, 2 runs (8 atoms, 3×3×3 k-mesh, spin-polarised, light settings): 4 to 31 s each on 4 vCPUs (AMD EPYC).", "Our DFT code, PBEsol+U relaxation, 2 runs (8 atoms, spin-polarised): 12 s (360 k-points, 2 steps) and 17 s (160 k-points, 9 steps) on 16 vCPUs (AMD EPYC).", "Our DFT code, PBEsol+U single point with band energies (8 atoms, 360 k-points, bands at 311 k-points, spin-polarised): 19 s on 16 vCPUs (AMD EPYC).", "Our DFT code, PBEsol+U single point with band energies (8 atoms, 360 k-points, bands at 5 k-points, spin-polarised): 26 s on 4 vCPUs (AMD EPYC).", "Our DFT code, PBEsol+U DFPT permittivity and Born charges with their ground state (8 atoms, 192 k-points, further k-points of its own for the field's response, spin-polarised): 36 s on 16 vCPUs (AMD EPYC).", "phonopy, phonon spectrum and thermal properties from given force constants (8 atoms): 2 s on 4 vCPUs (Intel Xeon).", "phonopy, phonon density of states from given force constants (8 atoms): 2 s on 4 vCPUs (Intel Xeon).", "phonopy, phonon dispersion from given force constants (8 atoms): 1 s on 4 vCPUs (Intel Xeon).", "Together these used 15 vCPU-hours."]}}